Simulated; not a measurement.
{"formula": "FeIr6Ga", "space_group": "P4/mmm", "property": "Mössbauer parameters", "of": {"nucleus": "193Ir"}, "method": {"name": "r²SCAN", "program": "dft", "known_error": "These runs use the DFT code's usual PAW data, as the ground state did."}, "notes": ["The hyperfine field rests on the calculated magnetic order, leaves out its orbital and dipolar parts, which can be as large, and isn't given as a value. It has hardly been tested at this nucleus, and may be several times off.", "Spin–orbit coupling is left out, which can move the gradients at and beside Ir. In our tests it moved some heavy elements' by next to nothing, and Bi's in Bi₂Se₃ by over half.", "The gradients are those of the magnetic state, whose order, uneven filling of the orbitals or slight distortion can give a site a gradient or an asymmetry that the structure's symmetry forbids.", "The line was fitted to shifts from −2.26 to +0.26 mm/s, so one outside that range may be further off.", "The remaining notes are on the crystal's structure and ground state.", "r²SCAN puts the magnetic metals Cr, Fe and Co too low in energy beside many of their compounds, so one that has been made can seem unstable, most of all where that element is among its competing phases.", "r²SCAN can give a metal moments that are too large, or that the real one lacks, and can choose the wrong order."], "caution": "The crystal's structure or ground state is in some doubt; see the notes after the results.", "values": {"sites": {"Ir1": {"isomer_shift_mm_per_s": 0.37, "quadrupole_splitting_mm_per_s": -0.97, "Vzz_1e21_V_per_m2": -6.26, "asymmetry": 0, "Vzz_axis": "along c", "contact_hyperfine_field_T": null}, "Ir2": {"isomer_shift_mm_per_s": -0.19, "quadrupole_splitting_mm_per_s": -1.66, "Vzz_1e21_V_per_m2": -10.7, "asymmetry": 0, "Vzz_axis": "along c", "contact_hyperfine_field_T": null}, "Ir3": {"isomer_shift_mm_per_s": 0.07, "quadrupole_splitting_mm_per_s": -1.52, "Vzz_1e21_V_per_m2": -9.86, "asymmetry": 0.04, "Vzz_axis": "at right angles to c", "contact_hyperfine_field_T": null}}, "mean_isomer_shift_mm_per_s": 0.08}, "structure": {"cell": {"a": 3.838, "c": 7.61}, "sites": [["Fe", "1a", 0, 0, 0], ["Ir", "1c", 0.5, 0.5, 0], ["Ir", "1d", 0.5, 0.5, 0.5], ["Ir", "4i", 0, 0.5, 0.2458], ["Ga", "1b", 0, 0, 0.5]], "relaxed_in": "r²SCAN", "starting_structure": "a calculated one from the Alexandria database"}, "ground_state": {"method": "r²SCAN", "program": "dft", "energy_above_hull_meV_per_atom": 96, "magnetic_order": "ferromagnetic", "kind_of_order_is_decided_in_this_method": false}, "notes_on_the_results": {"notes": ["The parameters are for atoms at rest. Velocities are for the γ ray of 73 keV. The splitting has the sign of eQVzz, for the ground level's tabulated quadrupole moment Q of +751 mb (Stone, IAEA, INDC(NDS)-0833, 2021). A site's number counts its element's sites in the structure's order.", "At Ir1 the calculation gives a contact hyperfine field of −38.5 T, counted as positive along the crystal's net spin moment.", "At Ir2 the calculation gives a contact hyperfine field of −22.9 T, counted as positive along the crystal's net spin moment.", "At Ir3 the calculation gives a contact hyperfine field of −29.6 T, counted as positive along the crystal's net spin moment.", "By Löwdin's projections in the DFT code, Ir1's d orbitals hold 7.95 electrons, and dxy + dx²−y² − (dxz + dyz)/2 − dz² is +0.11, with z along the axis of Vzz; Ir2's d orbitals hold 7.94 electrons, and dxy + dx²−y² − (dxz + dyz)/2 − dz² is +0.08, with z along the axis of Vzz; Ir3's d orbitals hold 7.96 electrons, and dxy + dx²−y² − (dxz + dyz)/2 − dz² is +0.09, with z along the axis of Vzz. These counts move charge from anions to cations, so they compare only between sites with like neighbours, and to about 0.03 electron. A positive imbalance makes Vzz more positive, but uneven p orbitals, which aren't counted, often outweigh it.", "The isomer shift is against Ir metal, from the density at the nucleus by a straight line that is fitted to the measured shifts of 7 sites. So few sites make the known error itself unsure, and five of them are complex ions, which we calculated in salts of our own choice.", "The remaining notes are on the crystal's structure and ground state.", "The magnetic order is undecided, since the lowest states are too close to rank with confidence."]}, "run_times": {"this_property": ["r²SCAN single point with electric field gradients (8 atoms, 3,388 k-points, spin-polarised): 33 s on 16 vCPUs (Intel Xeon).", "r²SCAN single point with electric field gradients on a coarser k-mesh as a check (8 atoms, 1,690 k-points, spin-polarised): 51 s on 4 vCPUs (Intel Xeon).", "r²SCAN single point (8 atoms, 800 k-points, spin-polarised): 72 s on 4 vCPUs (AMD EPYC).", "Together these used 17 vCPU-minutes."]}}